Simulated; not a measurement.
{"formula": "KTl2BSe3", "space_group": "P2_1/m", "property": "Bader charges", "method": {"name": "r²SCAN+rVV10, with Bader's analysis of the density", "program": "our DFT code", "known_error": "In our tests on over 100 crystals, our DFT code's and VASP's mean charges of an element differed by 0.01 e in the median, and by about 0.3 e at most, in perchlorates, where our DFT code's match a calculation with all the electrons."}, "notes": ["A Bader charge is not an oxidation state: in a salt it's usually smaller, and in an alloy it also counts how the atoms share the space.", "Our own script averages the atoms' charges, and gives any maximum of the density on a bond between two like atoms of a non-metal or metalloid to those atoms.", "The values leave out spin–orbit coupling.", "The remaining notes are on the crystal's structure and ground state.", "The gap in r²SCAN+rVV10 is typically 20 to 30% too narrow, by our tests.", "With spin–orbit coupling a gap in r²SCAN+rVV10 is usually too narrow, so it needn't be nearer the real one than the gap without."], "values": {"mean_charges_e": {"K": 0.83, "Tl": 0.51, "B": 0.93, "Se": -0.92}, "mean_basin_volumes_Å3": {"K": 21.4, "Tl": 31.2, "B": 7.7, "Se": 33.4}}, "structure": {"cell": {"a": 5.58, "b": 10.082, "c": 6.862, "beta": 96.5}, "sites": [["K", "2e", 0.221, 0.25, 0.0422], ["Tl", "4f", 0.2554, 0.5489, 0.6547], ["B", "2e", 0.6064, 0.25, 0.7355], ["Se", "2e", 0.3222, 0.25, 0.5371], ["Se", "4f", 0.2603, 0.5823, 0.1614]], "relaxed_in": "r²SCAN+rVV10", "starting_structure": "a calculated one, made by putting other elements into a structure from the Materials Project or the Crystallography Open Database and relaxing it with the learned potential PET-OMat"}, "ground_state": {"method": "r²SCAN+rVV10", "program": "our DFT code", "energy_above_hull_meV_per_atom": 9, "magnetic_order": "none"}, "run_times": {"this_property": ["Our DFT code, r²SCAN+rVV10 single point with Bader charges (14 atoms, 108 k-points): 29 s on 16 vCPUs (Intel Xeon)."]}}